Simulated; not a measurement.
{"formula": "WMn4Ru", "space_group": "F-43m", "property": "magnetic moments under pressure", "method": {"name": "r²SCAN, from cells of slightly less and more volume with the shape and atoms relaxed, at 0 K", "program": "dft", "known_error": "In our tests of r²SCAN on three strongly magnetic metals, the net moment's fall with pressure was within 12% of the measured one in two of them, but three times too small in YFe₂, and in 29 crystals whose d ln m/d ln V was 1 or more, another meta-GGA found no magnetic order in half, and typically differed by a factor of two in the rest."}, "notes": ["r²SCAN can give V, Cr or Mn moments that are too large, or that the real metal lacks, and may then make it far too soft. In one test, on ten metals in which a third or more of the atoms were of those elements and had at least 1 μB, three bulk moduli were 24 to 43% below the measured ones, and the rest within 18%.", "The values leave out spin–orbit coupling.", "The remaining notes are on the crystal's structure and ground state.", "r²SCAN can give a metal moments that are too large, or that the real one lacks, and can choose the wrong order."], "caution": "The crystal's structure or ground state is in some doubt; see the notes after the results.", "structure": {"cell": {"a": 6.711}, "sites": [["W", "4a", 0, 0, 0], ["Mn", "16e", 0.6246, 0.6246, 0.6246], ["Ru", "4c", 0.25, 0.25, 0.25]], "relaxed_in": "r²SCAN", "starting_structure": "a calculated one from the Alexandria database"}, "values": {"log_moment_slope_with_log_volume": 2.49, "hydrostatic_bulk_modulus_GPa": 182}, "ground_state": {"method": "r²SCAN", "program": "dft", "energy_above_hull_meV_per_atom": 237, "magnetic_order": "antiferromagnetic"}, "notes_on_the_results": {"notes": ["With 2% less and more volume (steps of 0.02 in ln V), and the shape and atoms relaxed, in the same magnetic order, the pressure changes by +3.83 and −3.44 GPa, which is a bulk modulus of 182 GPa.", "The integral of the spin density's size, which is 1.66 μB per atom, changes by −5.06% when squeezed and by +4.89% when stretched, so d ln m/d ln V is 2.49.", "The remaining notes are on the crystal's structure and ground state.", "In its magnetic order, a distortion strains the crystal by up to 1.5%, which is averaged out in the structure that is given."]}, "run_times": {"this_property": ["r²SCAN relaxation in a fixed cell, 5 runs (6 atoms, 1,152 k-points, spin-polarised): from 18 s to 34 s (both of those: 3 steps) on 16 vCPUs, summing to 2.1 min."]}}